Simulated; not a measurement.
{"material": "amorphous Y₀.₈Ti₀.₂O₁.₆ on InAlAs₂", "family": "amorphous insulators on silicon, germanium and other cubic channels", "design": {"channel": "InAlAs2", "host": "Y", "guest": "Ti", "share": 0.2, "nitrogen": 0}, "what": "one cell of amorphous Y₀.₈Ti₀.₂O₁.₆", "formula": "Ti8Y32O64", "method": "Quenched from the melt with the learned potential PET-MAD, which also gave the vibrations, and relaxed with its cell in r²SCAN (our DFT code). The gap with vibrations is from one snapshot, so its difference from the gap at rest is noisy. A gap is at Γ. It passes over one filled level for every 20 anions, and up to as many empty ones that are spread over fewer than ten atoms. The optical permittivity is from r²SCAN in VASP.", "check_against_measurements": {"summary": "This method failed its check, against internal photoemission from one group on 12 channels and photoemission from seven groups on silicon. Between channels, a change in the insulator's conduction edge over the channel's valence edge was 0.68 eV off (root mean square), where 0.5 was allowed and predicting no change gives 0.70. A change of insulator was 0.69 eV off for electrons, against 0.64, and 0.87 for holes, against 0.92. Without silica, both were about twice as far off as predicting no change. Against internal photoemission, the conduction edges of insulators other than silica lay 0.5 eV too low on silicon, on average, and 0.5 eV too high on germanium. Barriers for holes were 0.7 eV too high on average, and Al₂O₃'s and HfO₂'s on silicon 0.9 to 2.3 eV too high. Nine of the alloy channels weren't compared, SiGe among them. The channel's gap, which the barrier for electrons subtracts, is unchecked, as are the density, the permittivity and the bonds.", "properties": {}}, "caveats": ["By our own rule, a cell is partly crystallised if its cations' strongest Bragg peak is over half a perfect crystal's. Glassy ones have 0.15 to 0.4 of it, and some lie between.", "The hybrid's gaps of these glasses can miss those of real films by about 2 eV either way. Silica's is 9.9 eV against a measured 8.9 (Afanas'ev and Stesmans, 2000)."], "quench_ps": 13.8, "partly_crystallised": false, "density_g_cm3": 4.741, "optical_permittivity_zz": 3.967, "gap_ev": {"r2scan": 3.842, "hse06": 4.912, "dielectric_dependent_pbe0": 5.701, "dielectric_dependent_pbe0_with_vibrations": 5.476}, "cations": {"Ti": {"anions_around": 5.375, "median_bond_angstrom": 1.909}, "Y": {"anions_around": 6.656, "median_bond_angstrom": 2.319}}, "largest_force_left_ev_angstrom": 0.035, "structure_from_learned_potential": {"lattice_angstrom": [[11.485, 0.0, 0.0], [0.0, 11.485, 0.0], [0.0, 0.0, 11.485]], "sites_fractional": [["Ti", 0.0811, 0.9386, 0.9897], ["Y", 0.1522, 0.6198, 0.3213], ["O", 0.9426, 0.0922, 0.0519], ["Y", 0.3292, 0.0737, 0.0589], ["O", 0.8929, 0.4667, 0.6881], ["O", 0.0919, 0.0641, 0.8698], ["O", 0.7373, 0.4621, 0.9819], ["Y", 0.9093, 0.8145, 0.4792], ["O", 0.2004, 0.8436, 0.6776], ["Y", 0.8432, 0.6418, 0.7409], ["Ti", 0.3582, 0.3727, 0.1388], ["O", 0.4076, 0.6547, 0.244], ["Y", 0.8415, 0.925, 0.0848], ["Y", 0.0333, 0.4239, 0.8066], ["Ti", 0.3952, 0.2421, 0.5276], ["Y", 0.2327, 0.4462, 0.5639], ["O", 0.6559, 0.556, 0.2156], ["O", 0.9275, 0.2298, 0.4841], ["O", 0.8823, 0.0734, 0.7179], ["O", 0.8641, 0.6279, 0.114], ["O", 0.7551, 0.2692, 0.2119], ["Y", 0.3501, 0.4231, 0.85], ["Y", 0.2329, 0.1695, 0.7582], ["O", 0.6527, 0.2866, 0.7203], ["Y", 0.7984, 0.6565, 0.2924], ["O", 0.7263, 0.0742, 0.4165], ["O", 0.7263, 0.3581, 0.504], ["Y", 0.5625, 0.9177, 0.067], ["Y", 0.1972, 0.6877, 0.7776], ["O", 0.9989, 0.2913, 0.2002], ["O", 0.3642, 0.4873, 0.0327], ["O", 0.3482, 0.0821, 0.8768], ["O", 0.7059, 0.8117, 0.1663], ["O", 0.0064, 0.8448, 0.1058], ["Y", 0.5915, 0.1808, 0.2511], ["O", 0.4977, 0.2994, 0.8997], ["Y", 0.5182, 0.1205, 0.8023], ["Y", 0.346, 0.6842, 0.058], ["O", 0.4925, 0.1669, 0.4283], ["O", 0.8895, 0.9482, 0.3025], ["O", 0.4971, 0.344, 0.2036], ["O", 0.5719, 0.6058, 0.466], ["Y", 0.7634, 0.1854, 0.5919], ["Y", 0.0344, 0.9424, 0.714], ["O", 0.0155, 0.6292, 0.8328], ["O", 0.0763, 0.8952, 0.4961], ["O", 0.2188, 0.6545, 0.5227], ["Y", 0.8541, 0.4222, 0.1462], ["O", 0.2514, 0.248, 0.1284], ["O", 0.737, 0.1023, 0.9046], ["O", 0.9892, 0.7194, 0.3397], ["O", 0.6427, 0.053, 0.6603], ["O", 0.9241, 0.2639, 0.8824], ["Y", 0.9033, 0.4366, 0.4947], ["O", 0.3825, 0.8848, 0.1221], ["Y", 0.5375, 0.7429, 0.8113], ["Y", 0.0261, 0.6488, 0.0276], ["O", 0.4417, 0.3987, 0.4879], ["O", 0.1589, 0.8133, 0.9303], ["O", 0.2444, 0.2511, 0.4715], ["Y", 0.0807, 0.9254, 0.2797], ["O", 0.8759, 0.491, 0.3194], ["O", 0.1941, 0.3092, 0.8831], ["Y", 0.5217, 0.9932, 0.5264], ["O", 0.0158, 0.4448, 0.0104], ["O", 0.1015, 0.4488, 0.4198], ["O", 0.0844, 0.1241, 0.3584], ["O", 0.2178, 0.8093, 0.3384], ["O", 0.0969, 0.3126, 0.6327], ["Ti", 0.7106, 0.9447, 0.3181], ["Y", 0.4028, 0.8267, 0.3059], ["Y", 0.07, 0.2538, 0.0256], ["Y", 0.5031, 0.509, 0.3142], ["O", 0.3695, 0.6445, 0.8444], ["O", 0.884, 0.8246, 0.6704], ["O", 0.124, 0.0828, 0.6222], ["O", 0.7215, 0.8085, 0.4187], ["O", 0.7296, 0.7402, 0.8687], ["O", 0.5665, 0.9324, 0.8697], ["O", 0.406, 0.1132, 0.6355], ["O", 0.1586, 0.0082, 0.1118], ["O", 0.1745, 0.641, 0.1359], ["Y", 0.6867, 0.306, 0.9063], ["Ti", 0.8965, 0.1085, 0.8856], ["Ti", 0.661, 0.6991, 0.5484], ["Y", 0.7422, 0.9278, 0.7702], ["O", 0.2926, 0.44, 0.2646], ["O", 0.5261, 0.7301, 0.0035], ["O", 0.817, 0.64, 0.5313], ["O", 0.3719, 0.8732, 0.4961], ["O", 0.201, 0.5038, 0.7389], ["O", 0.5046, 0.1006, 0.1031], ["Y", 0.6857, 0.6344, 0.0419], ["Ti", 0.222, 0.8169, 0.5186], ["O", 0.5488, 0.9502, 0.3269], ["O", 0.6417, 0.6041, 0.6899], ["Ti", 0.0836, 0.1915, 0.523], ["Y", 0.8864, 0.1583, 0.2919], ["Y", 0.157, 0.3025, 0.2996], ["Y", 0.5979, 0.4328, 0.6054], ["O", 0.7154, 0.035, 0.1818], ["O", 0.6019, 0.8243, 0.6342], ["O", 0.9174, 0.9259, 0.8991], ["O", 0.357, 0.3267, 0.6791]]}, "structure_after_r2scan": {"lattice_angstrom": [[11.653, -0.111, 0.267], [-0.111, 11.259, 0.228], [0.267, 0.228, 11.364]], "sites_fractional": [["Ti", 0.114, 0.9243, 0.9883], ["Y", 0.1527, 0.6341, 0.3183], ["O", 0.9488, 0.0767, 0.0727], ["Y", 0.3536, 0.0991, 0.0506], ["O", 0.8864, 0.4449, 0.6967], ["O", 0.0881, 0.0655, 0.8726], ["O", 0.7252, 0.4659, 0.9848], ["Y", 0.9076, 0.8093, 0.4699], ["O", 0.2014, 0.8564, 0.6741], ["Y", 0.8358, 0.6319, 0.7444], ["Ti", 0.3699, 0.3712, 0.1226], ["O", 0.3888, 0.6632, 0.2492], ["Y", 0.863, 0.8906, 0.0884], ["Y", 0.0347, 0.4188, 0.8057], ["Ti", 0.3912, 0.2434, 0.5184], ["Y", 0.2303, 0.4515, 0.5526], ["O", 0.641, 0.5608, 0.2156], ["O", 0.9244, 0.2457, 0.5255], ["O", 0.8836, 0.0615, 0.7388], ["O", 0.8629, 0.6481, 0.1026], ["O", 0.7474, 0.2647, 0.1614], ["Y", 0.3384, 0.4275, 0.8533], ["Y", 0.2242, 0.164, 0.7518], ["O", 0.6324, 0.2876, 0.7989], ["Y", 0.7863, 0.6451, 0.2901], ["O", 0.7252, 0.0784, 0.3864], ["O", 0.7137, 0.3606, 0.5505], ["Y", 0.5884, 0.9304, 0.0415], ["Y", 0.2067, 0.6871, 0.7627], ["O", 0.9979, 0.293, 0.1865], ["O", 0.3623, 0.5049, 0.0309], ["O", 0.3394, 0.0802, 0.871], ["O", 0.7004, 0.8067, 0.1663], ["O", 0.0447, 0.8433, 0.1193], ["Y", 0.5984, 0.1681, 0.2495], ["O", 0.4304, 0.2961, 0.9708], ["Y", 0.5066, 0.1346, 0.784], ["Y", 0.3382, 0.697, 0.0561], ["O", 0.4895, 0.179, 0.416], ["O", 0.8953, 0.9367, 0.2971], ["O", 0.5109, 0.3432, 0.1854], ["O", 0.5711, 0.5984, 0.4682], ["Y", 0.7877, 0.2406, 0.6823], ["Y", 0.0267, 0.9266, 0.7092], ["O", 0.0191, 0.6352, 0.8122], ["O", 0.0725, 0.8922, 0.4931], ["O", 0.2211, 0.6641, 0.5263], ["Y", 0.8605, 0.4249, 0.1226], ["O", 0.2494, 0.2536, 0.1314], ["O", 0.7714, 0.9988, 0.9395], ["O", 0.9784, 0.6908, 0.349], ["O", 0.6508, 0.0857, 0.6567], ["O", 0.921, 0.2424, 0.8861], ["Y", 0.8909, 0.4439, 0.4906], ["O", 0.3998, 0.9111, 0.1169], ["Y", 0.5323, 0.746, 0.8059], ["Y", 0.0337, 0.6527, 0.0142], ["O", 0.4249, 0.41, 0.491], ["O", 0.1947, 0.7925, 0.939], ["O", 0.2435, 0.2547, 0.4679], ["Y", 0.0899, 0.954, 0.2768], ["O", 0.8503, 0.4688, 0.3101], ["O", 0.1878, 0.3044, 0.879], ["Y", 0.5352, 0.0047, 0.522], ["O", 0.0123, 0.4556, 0.9953], ["O", 0.0953, 0.4551, 0.42], ["O", 0.0712, 0.1381, 0.361], ["O", 0.2175, 0.8279, 0.3306], ["O", 0.1141, 0.3102, 0.6423], ["Ti", 0.7122, 0.9374, 0.3076], ["Y", 0.4053, 0.8415, 0.2973], ["Y", 0.084, 0.2252, 0.0276], ["Y", 0.4856, 0.5101, 0.3132], ["O", 0.3732, 0.6389, 0.8267], ["O", 0.8747, 0.8208, 0.6648], ["O", 0.1112, 0.0813, 0.622], ["O", 0.7224, 0.7987, 0.4131], ["O", 0.7221, 0.7421, 0.8601], ["O", 0.5563, 0.9442, 0.8488], ["O", 0.4002, 0.1088, 0.6236], ["O", 0.1736, 0.0326, 0.0961], ["O", 0.1676, 0.624, 0.1338], ["Y", 0.6232, 0.3059, 0.9971], ["Ti", 0.9125, 0.0824, 0.9007], ["Ti", 0.6568, 0.6942, 0.5484], ["Y", 0.7341, 0.9322, 0.757], ["O", 0.3081, 0.4309, 0.2648], ["O", 0.5206, 0.736, 0.9991], ["O", 0.8094, 0.6308, 0.538], ["O", 0.3716, 0.889, 0.4868], ["O", 0.2063, 0.5001, 0.7327], ["O", 0.5433, 0.1181, 0.0714], ["Y", 0.6769, 0.6409, 0.0399], ["Ti", 0.2234, 0.8297, 0.5134], ["O", 0.553, 0.9602, 0.3229], ["O", 0.6287, 0.6025, 0.6953], ["Ti", 0.0733, 0.1996, 0.5275], ["Y", 0.8765, 0.1475, 0.2525], ["Y", 0.1519, 0.3156, 0.2927], ["Y", 0.5685, 0.4331, 0.6242], ["O", 0.7321, 0.0269, 0.1691], ["O", 0.6014, 0.832, 0.6229], ["O", 0.9725, 0.8842, 0.9124], ["O", 0.3971, 0.3182, 0.6968]]}, "run_times": ["r²SCAN and HSE06 on the channel's crystal in our DFT code (8 atoms): 322 s on 16 vCPUs (Intel Xeon).", "melt, quench and vibrations of the glass with PET-MAD, 6 runs (104 atoms): 2,164 to 2,673 s each on 4 vCPUs (AMD EPYC).", "r²SCAN relaxation of the glass in our DFT code, 6 runs (104 atoms): 203 to 1,506 s each on 16 vCPUs (AMD EPYC, Intel Xeon).", "levels of the glass in our DFT code, once with HSE06 and twice with dielectric-dependent PBE0, 6 runs (104 atoms): 273 to 730 s each on 16 vCPUs (AMD EPYC, Intel Xeon).", "melt and quench of the insulator on the channel with PET-MAD, 10 runs (243 atoms): 545 to 1,285 s each on 16 vCPUs (AMD EPYC, Intel Xeon).", "r²SCAN relaxation of the stack in our DFT code, 10 runs (243 atoms): 254 to 771 s each on 16 vCPUs (AMD EPYC, Intel Xeon)."]}